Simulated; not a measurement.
{"formula": "Mg2InCr3S8", "space_group": "R-3m", "property": "band gap and magnetic moments under pressure", "method": {"name": "r²SCAN, from cells of slightly less and more volume with the shape and atoms relaxed, at 0 K", "program": "dft", "known_error": "In our tests of r²SCAN on nine mostly stiff crystals without moments, the gap's dE/d ln V was on average 1.0 eV from the measured one and its dE/dP 7 meV per GPa, though a soft crystal's error per GPa can be many times that, and those tests say nothing of a magnet's slopes."}, "notes": ["The remaining notes are on the crystal's structure and ground state.", "r²SCAN can choose the wrong magnetic order, or give one to a crystal that really has none."], "caution": "Some of these results are doubtful; see the notes after them.", "structure": {"cell": {"a": 7.269, "c": 18.119}, "sites": [["Mg", "6c", 0, 0, 0.3748], ["In", "3a", 0, 0, 0], ["Cr", "9d", 0.5, 0, 0.5], ["S", "6c", 0, 0, 0.2376], ["S", "18h", 0.1556, 0.8444, 0.0933]], "relaxed_in": "r²SCAN", "starting_structure": "a calculated one from the Materials Project"}, "values": {"gap_slope_with_pressure_meV_per_GPa": 6.5, "gap_slope_with_log_volume_eV": -0.54, "least_direct_gap_slope_with_log_volume_eV": null, "log_moment_slope_with_log_volume": 0.38, "hydrostatic_bulk_modulus_GPa": 82.4}, "ground_state": {"method": "r²SCAN", "program": "dft", "energy_above_hull_meV_per_atom": 18, "band_gap_eV": 1.88, "magnetic_order": "antiferromagnetic"}, "notes_on_the_results": {"notes": ["With 2% less and more volume (steps of 0.02 in ln V), and the shape and atoms relaxed, in the same magnetic order, the pressure changes by +1.72 and −1.58 GPa, which is a bulk modulus of 82.4 GPa. Each 1% of volume changes a by 0.35% and c by 0.30%.", "The r²SCAN gap changes by +10 meV when squeezed and by −11 meV when stretched, so dE/d ln V is −0.54 eV and dE/dP is 6.5 meV per GPa.", "The least direct gap changes by +1 meV when squeezed and by −20 meV when stretched. Those make no single slope. The squeezed side alone gives a dE/d ln V of −0.04 eV and the stretched side −0.98, and neither counts as a result.", "The integral of the spin density's size, which is 0.74 μB per atom, changes by −0.76% when squeezed and by +0.78% when stretched, so d ln m/d ln V is 0.38.", "A slope of under 1 eV in the volume is within the method's error, so even its sign is unsure.", "The remaining notes are on the crystal's structure and ground state.", "Without a U, the gap in r²SCAN of a compound with moments on an open d shell can be several times too narrow."]}, "run_times": {"this_property": ["r²SCAN relaxation in a fixed cell, 5 runs (28 atoms, 75 k-points, spin-polarised): from 20 s to 33 s (both of those: 3 steps) on 16 vCPUs (AMD EPYC), summing to 2.0 min.", "r²SCAN single point with band energies, 3 runs (28 atoms, 75 k-points, bands at 9 k-points, spin-polarised): 18 to 20 s each on 16 vCPUs (AMD EPYC), summing to 57 s.", "Together these used 47 vCPU-minutes."]}}